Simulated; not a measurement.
{"series": "2 F at the O vacancy of amorphous InGaZn₄O₇ in a stack of amorphous HfO₂ on amorphous InGaZn₄O₇, by its depth at interface 1, amorphous InGaZn₄O₇ under amorphous HfO₂", "what_changes": "its depth, and with it the local bonds and strain, which differ from site to site", "about": "These values are gathered from the members' own records, and the series may have further members that aren't given here. A pair of members is compared in the methods that have both. The methods disagree on it if two put it in opposite orders, each by more than any stated margin, and it's otherwise too close to tell if one is within that margin. Signs are counted likewise. A percentage is null where the mean size is within the margin. Agreement between methods doesn't show that they're right.", "quantities": [{"quantity": "the binding energy against the free atoms or radicals, in eV, with the Fermi level at mid-gap in amorphous InGaZn₄O₇", "methods_and_checks": ["Plane-wave PAW DFT, with waves that fade out about a cutoff of 510 eV and end at 561, the one k-point (¼, ¼, ¼) and 0.01 eV of Gaussian smearing. The meta-GGA r²SCAN and the screened hybrid HSE06 each relaxed all the atoms, at a fixed lattice. The learned potential PET-MAD proposed the forms. Each defect is in its lowest held charge, and a group such as OH is whole unless a note says otherwise. A layer's band edges are calculated apart, in the same functional on a k-mesh, and lined up by the potential at its inner atoms. They are the bulk material's, and lack a thin layer's confinement, though a monolayer's are those of the lone sheet. A crystal's have r²SCAN's shift from spin–orbit coupling, which nothing else has, and a glass's lie in the tails of its bands. Against 10 measured activation energies of H₂'s reaction with dangling bonds and of the H's loss, with zero-point terms, HSE06 was 0.35 eV off on average (16% of their size). That missed our marks, but beat predicting no change between like cases. The others' mean misses were: HISS 0.36 eV (17%), r²SCAN 0.39 eV (18%). At the Si and Ge of a channel, its barriers counted from H₂ in the gas were on average 0.33 eV too low (21%), and its energies to free an H atom 0.48 eV too high (18%). Some of the measured barriers count from H₂ dissolved in the oxide, which could move that first error by 0.1 eV (6%) either way. Those are all in Si, SiGe, SiC or SiO₂, and no other material's, passivant's or step's energy was checked. r²SCAN's anharmonic X–H stretches were on average 2.6% from 12 measured ones, some of them on free surfaces. That failed our check, as it did no better between like cases than predicting no change. Against 10 measured levels of dangling bonds at Si and SiC under SiO₂, HSE06 was 0.58 eV off on average (28% of the gap). That failed our check, as it did no better between like cases than predicting no change. On Si its +1/0 levels were on average 0.31 eV too low (28%), and its 0/−1 levels 0.13 eV too high (12%). On SiC those of a C adatom over a second-layer C, which may not be the measured centre, were 2.01 eV too high (62%). Against 46 measured levels of main-group defects in bulk crystals, placed in the middle of such stacks' channels, HSE06 gave a value for 43, and was 0.13 eV off on average (7% of the gap). That missed our marks, but beat predicting no change between like cases. Against 24 measured levels of transition metals placed likewise, HSE06 was 0.18 eV off on average (13% of the gap). That passed our check. Against 9 measured levels in insulators, which are less surely assigned, HSE06 gave a value for 7, and was 0.54 eV off on average (8% of the insulator's calculated gap), mostly too low. That missed our marks, but beat predicting no change between like cases. Against 36 measured valence offsets at insulators, HSE06 was 0.73 eV off on average (36% of their size), mostly too low. That missed our marks, but beat predicting no change between like cases. HSE06's isotropic hyperfine couplings were a median of 22% from 9 measured ones. That missed our marks, but beat predicting no change between like cases."], "members": [{"member": "at a depth of 0.6 Å (O142, which was bonded to one Ga, one Hf and one Zn)", "note": "At mid-gap HSE06 has the charge +2 when bare, and 0 with the passivant. Bare: In HSE06's charge +2 and +1 the atoms that have moved or rebonded reach nearly or right across the cell, so that form may need its own periodic images. Bare: In r²SCAN charge +2 lies 1.83 eV lower, by its relaxation alone, once the defect has moved to a site nearby, which isn't counted here. Bare: In HSE06's charge +2 the stack has rebonded well beyond the defect, and an atom over 5 Å away has moved by over 1 Å. Its energy and levels include that rearrangement. With the passivant: In charge 0 the atoms ended in different forms in HSE06 and r²SCAN, so part of their difference is one of structure.", "HSE06": 6.56, "HISS": 6.68, "r²SCAN": 7.99}, {"member": "at a depth of 1.8 Å (O92, which was bonded to two Zn, one Ga and one In)", "note": "At mid-gap HSE06 has the charge +2 when bare, and 0 with the passivant.", "HSE06": 5.32, "HISS": 5.51, "r²SCAN": 6.63}, {"member": "at a depth of 2.7 Å (O84, which was bonded to three Zn and one Ga)", "note": "At mid-gap HSE06 has the charge +2 when bare, and 0 with the passivant. Bare: In HSE06's charge +2 the atoms that have moved or rebonded reach nearly or right across the cell, so that form may need its own periodic images. Bare: In HSE06's charge +2 the stack has rebonded well beyond the defect, and an atom over 5 Å away has moved by over 1 Å. Its energy and levels include that rearrangement. With the passivant: In HSE06's charge 0 the stack has rebonded well beyond the defect, and an atom over 5 Å away has moved by over 1 Å. Its energy and levels include that rearrangement."}, {"member": "at a depth of 6.7 Å (O86, which was bonded to two Ga and one Zn)", "note": "At mid-gap HSE06 has the charge +2 when bare, and 0 with the passivant. Bare: In HSE06's charge +2 the atoms that have moved or rebonded reach nearly or right across the cell, so that form may need its own periodic images. Bare: In charge +1 the atoms ended in different forms in HSE06 and r²SCAN, so part of their difference is one of structure. With the passivant: In r²SCAN charge 0 lies 0.14 eV lower, by its relaxation alone, once the defect has moved to a site nearby, which isn't counted here.", "HSE06": 5.47, "HISS": 5.67, "r²SCAN": 6.89}]}, {"quantity": "the energy that passivation takes up, in eV, with atoms exchanged with their elements and the Fermi level at mid-gap in amorphous InGaZn₄O₇", "methods_and_checks": ["Plane-wave PAW DFT, with waves that fade out about a cutoff of 510 eV and end at 561, the one k-point (¼, ¼, ¼) and 0.01 eV of Gaussian smearing. The meta-GGA r²SCAN and the screened hybrid HSE06 each relaxed all the atoms, at a fixed lattice. The learned potential PET-MAD proposed the forms. Each defect is in its lowest held charge, and a group such as OH is whole unless a note says otherwise. A layer's band edges are calculated apart, in the same functional on a k-mesh, and lined up by the potential at its inner atoms. They are the bulk material's, and lack a thin layer's confinement, though a monolayer's are those of the lone sheet. A crystal's have r²SCAN's shift from spin–orbit coupling, which nothing else has, and a glass's lie in the tails of its bands. Against 10 measured activation energies of H₂'s reaction with dangling bonds and of the H's loss, with zero-point terms, HSE06 was 0.35 eV off on average (16% of their size). That missed our marks, but beat predicting no change between like cases. The others' mean misses were: HISS 0.36 eV (17%), r²SCAN 0.39 eV (18%). At the Si and Ge of a channel, its barriers counted from H₂ in the gas were on average 0.33 eV too low (21%), and its energies to free an H atom 0.48 eV too high (18%). Some of the measured barriers count from H₂ dissolved in the oxide, which could move that first error by 0.1 eV (6%) either way. Those are all in Si, SiGe, SiC or SiO₂, and no other material's, passivant's or step's energy was checked. r²SCAN's anharmonic X–H stretches were on average 2.6% from 12 measured ones, some of them on free surfaces. That failed our check, as it did no better between like cases than predicting no change. Against 10 measured levels of dangling bonds at Si and SiC under SiO₂, HSE06 was 0.58 eV off on average (28% of the gap). That failed our check, as it did no better between like cases than predicting no change. On Si its +1/0 levels were on average 0.31 eV too low (28%), and its 0/−1 levels 0.13 eV too high (12%). On SiC those of a C adatom over a second-layer C, which may not be the measured centre, were 2.01 eV too high (62%). Against 46 measured levels of main-group defects in bulk crystals, placed in the middle of such stacks' channels, HSE06 gave a value for 43, and was 0.13 eV off on average (7% of the gap). That missed our marks, but beat predicting no change between like cases. Against 24 measured levels of transition metals placed likewise, HSE06 was 0.18 eV off on average (13% of the gap). That passed our check. Against 9 measured levels in insulators, which are less surely assigned, HSE06 gave a value for 7, and was 0.54 eV off on average (8% of the insulator's calculated gap), mostly too low. That missed our marks, but beat predicting no change between like cases. Against 36 measured valence offsets at insulators, HSE06 was 0.73 eV off on average (36% of their size), mostly too low. That missed our marks, but beat predicting no change between like cases. HSE06's isotropic hyperfine couplings were a median of 22% from 9 measured ones. That missed our marks, but beat predicting no change between like cases."], "members": [{"member": "at a depth of 0.6 Å (O142, which was bonded to one Ga, one Hf and one Zn)", "note": "At mid-gap HSE06 has the charge +2 when bare, and 0 with the passivant. Bare: In HSE06's charge +2 and +1 the atoms that have moved or rebonded reach nearly or right across the cell, so that form may need its own periodic images. Bare: In r²SCAN charge +2 lies 1.83 eV lower, by its relaxation alone, once the defect has moved to a site nearby, which isn't counted here. Bare: In HSE06's charge +2 the stack has rebonded well beyond the defect, and an atom over 5 Å away has moved by over 1 Å. Its energy and levels include that rearrangement. With the passivant: In charge 0 the atoms ended in different forms in HSE06 and r²SCAN, so part of their difference is one of structure.", "HSE06": -5.01, "HISS": -5.38, "r²SCAN": -6.28}, {"member": "at a depth of 1.8 Å (O92, which was bonded to two Zn, one Ga and one In)", "note": "At mid-gap HSE06 has the charge +2 when bare, and 0 with the passivant.", "HSE06": -3.76, "HISS": -4.22, "r²SCAN": -4.92}, {"member": "at a depth of 2.7 Å (O84, which was bonded to three Zn and one Ga)", "note": "At mid-gap HSE06 has the charge +2 when bare, and 0 with the passivant. Bare: In HSE06's charge +2 the atoms that have moved or rebonded reach nearly or right across the cell, so that form may need its own periodic images. Bare: In HSE06's charge +2 the stack has rebonded well beyond the defect, and an atom over 5 Å away has moved by over 1 Å. Its energy and levels include that rearrangement. With the passivant: In HSE06's charge 0 the stack has rebonded well beyond the defect, and an atom over 5 Å away has moved by over 1 Å. Its energy and levels include that rearrangement."}, {"member": "at a depth of 6.7 Å (O86, which was bonded to two Ga and one Zn)", "note": "At mid-gap HSE06 has the charge +2 when bare, and 0 with the passivant. Bare: In HSE06's charge +2 the atoms that have moved or rebonded reach nearly or right across the cell, so that form may need its own periodic images. Bare: In charge +1 the atoms ended in different forms in HSE06 and r²SCAN, so part of their difference is one of structure. With the passivant: In r²SCAN charge 0 lies 0.14 eV lower, by its relaxation alone, once the defect has moved to a site nearby, which isn't counted here.", "HSE06": -3.91, "HISS": -4.37, "r²SCAN": -5.18}]}]}